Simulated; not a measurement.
{"formula": "LaCu2", "space_group": "P6/mmm", "property": "core-level shift in X-ray photoemission", "of": {"line": "La 3d", "reference": "fcc lanthanum, in space group 225"}, "method": {"name": "r²SCAN without spin–orbit coupling, with a core electron lifted to the Fermi level on one atom in a supercell of 81 atoms, and the valence electrons relaxed (ΔSCF). Our own script subtracts the reference crystal's result", "program": "VASP 6.6.1", "known_error": "We have set no line of La against a measurement, and it may miss by more than other elements' did. In our tests on 43 lines of metals it missed the measured shifts by 0.3 eV on average, and Pd's and Pt's in intermetallics were about 0.6 too high."}, "notes": ["A real line of La is often split, since a hole can change the filling of the f shell or couple to it, and this gives only one energy for it. The shell needn't screen the hole here as it does in the reference, which can itself shift the line by 1 eV or more. In our tests, a second code's shift was 0.7 eV lower than VASP's for La in LaN, and 1.2 for Ce in CeO₂.", "A positive shift is a higher binding energy than the reference's. The initial-state part is from the level's depth in the ground state, and the screening part is positive where the hole is screened less well than in the reference. Satellites, vibrations and surfaces are left out.", "The level's depth is from the crystal's own cell, and the screening part from two runs of the supercell with the same settings, with the hole and without. There the hole's atom is a species of its own, and the others may have softer PAW files.", "The reference was calculated at its structure as relaxed in r²SCAN."], "values": {"binding_energy_shift_eV": 0.25, "initial_state_part_eV": -0.09, "screening_part_eV": 0.34, "counted_from": "the Fermi level", "reference_counted_from": "the Fermi level"}, "structure": {"cell": {"a": 4.297, "c": 3.872}, "sites": [["La", "1a", 0, 0, 0], ["Cu", "2d", "1/3", "2/3", 0.5]], "relaxed_in": "r²SCAN", "starting_structure": "a measured one from the Crystallography Open Database"}, "ground_state": {"method": "r²SCAN", "program": "our DFT code", "energy_above_hull_meV_per_atom": 0, "magnetic_order": "none"}, "notes_on_the_results": {"notes": ["Only the shift is given, since we have no measured line of the reference to set a scale."]}, "run_times": {"this_property": ["VASP, r²SCAN ground state with its core levels, 2 runs: 25 s (1 atom, 18×18×18 k-mesh) and 38 s (3 atoms, 4,352 k-points) on 16 vCPUs (AMD EPYC).", "VASP, r²SCAN ΔSCF core-level binding energy from a ground state and a core-hole run, 2 runs (3×3×3 k-mesh): 32 min (27 atoms) and 6.2 h (81 atoms) on 16 vCPUs (AMD EPYC).", "Together these used 107 vCPU-hours.", "Its runs, timed or not, include those on its reference."]}}